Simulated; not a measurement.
{"formula": "NaBiH2F8", "space_group": "P-1", "property": "band gap", "method": {"name": "HSE06, without phonons or spin–orbit coupling, but for the values that name the coupling", "program": "dft"}, "notes": ["The change that spin–orbit coupling makes to the gap is from HSE06 made self-consistent with it.", "Coordinates of k are in the reciprocal axes of the conventional cell."], "values": {"band_gap_eV": 5.12, "gap_type": "indirect", "valence_top_at": "zone-boundary point k = (0, 0, 0.5)", "conduction_bottom_at": "Γ", "least_direct_gap_eV": 5.16, "least_direct_gap_at": "Γ", "band_gap_with_spin_orbit_eV": 5.15, "least_direct_gap_with_spin_orbit_eV": 5.2}, "structure": {"cell": {"a": 4.7, "b": 4.797, "c": 6.949, "alpha": 86.31, "beta": 90.38, "gamma": 74.63}, "sites": [["Na", "1a", 0, 0, 0], ["Bi", "1b", 0, 0, 0.5], ["H", "2i", 0.3011, 0.4271, 0.8459], ["F", "2i", 0.2249, 0.7824, 0.2877], ["F", "2i", 0.2294, 0.7485, 0.7278], ["F", "2i", 0.2671, 0.2565, 0.5051], ["F", "2i", 0.303, 0.2944, 0.9531]], "relaxed_in": "r²SCAN+rVV10", "starting_structure": "a calculated one from the Alexandria database"}, "ground_state": {"method": "r²SCAN+rVV10", "program": "dft", "energy_above_hull_meV_per_atom": 38, "band_gap_eV": 3.66, "band_gap_with_spin_orbit_eV": 3.69, "magnetic_order": "none"}, "notes_on_the_results": {"on_the_method": {"known_error": "In our tests on ten ionic halides to which it gave 4 to 6 eV, HSE06 was 1.1 to 2.6 eV narrower than the measured band gap."}}, "run_times": {"this_property": ["HSE06 single point with band energies (12 atoms, 40 k-points, bands at 5 k-points): 7 s on 16 vCPUs (AMD EPYC).", "HSE06 single point (12 atoms, 24 k-points): 4 s on 16 vCPUs (AMD EPYC).", "HSE06+SOC single point (12 atoms, 24 k-points): 18 s on 16 vCPUs (AMD EPYC).", "Together these used 7.7 vCPU-minutes."]}}